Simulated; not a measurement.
{"formula": "Mo3Co2N", "space_group": "P4_132", "property": "dilute substitutional solute", "of": {"solute": "Rh"}, "method": {"name": "r²SCAN supercell, relaxed in a fixed cell and corrected for its strain", "program": "dft", "known_error": "In pure non-magnetic metals, plain r²SCAN missed 22 measured heats of solution by 0.13 eV on average and up to 0.5, 32 changes of volume by 0.6 Å³ and up to 3.8, with transition metals' the worst, and 18 bindings with a vacancy by 0.07 eV and up to 0.2, and all three heats at saturation were 0.3 to 0.7 eV too high; no compound was checked; no magnet was checked in this functional."}, "notes": ["One atom of Rh took the place of one of Co or Mo or N in a ferromagnetic supercell of 48 atoms that repeats every 9.4 Å, and the atoms were relaxed in the fixed cell. Each of three unlike sites was calculated.", "The remaining notes are on the crystal's structure and ground state.", "r²SCAN can give a metal moments that are too large, or that the real one lacks, and can choose the wrong order.", "r²SCAN puts the magnetic metals Cr, Fe and Co too low in energy beside many of their compounds, so this crystal's energy above the hull may be too high."], "caution": "Some of these results are doubtful; see the notes after them.", "values": {"replaces": "Co", "heat_of_solution_from_its_element_eV": -0.6, "chemical_potential_of_the_replaced_atom_for_that_heat_from_its_element_eV": 0.0, "heat_of_solution_at_saturation_eV": -0.22, "change_of_volume_Å3_per_solute_atom": 2.7, "solute_moment_μB": 0.1}, "structure": {"cell": {"a": 6.636}, "sites": [["Mo", "12d", 0.125, 0.2028, 0.4528], ["Co", "8c", 0.071, 0.071, 0.071], ["N", "4a", 0.375, 0.375, 0.375]], "relaxed_in": "r²SCAN", "starting_structure": "a measured one from the Crystallography Open Database"}, "ground_state": {"method": "r²SCAN", "program": "dft", "energy_above_hull_meV_per_atom": 35, "magnetic_order": "ferromagnetic"}, "notes_on_the_results": {"notes": ["Its heat of solution on Co is −0.60 eV, counted from fcc Rh (space group Fm-3m), so dissolving it gives off heat. By these energies the host lies above a mixture of other phases, and so can't grow in equilibrium. The conditions that those would set stand in for its growth, with a chemical potential, counted from the element at 0 K, of 0.00 eV for Co. The heat would be 0.61 eV on Mo and 4.61 eV on N. At saturation the heat on Co is −0.22 eV, with chemical potentials, counted from the elements at 0 K, of −0.38 eV for Rh and 0.00 eV for Co, in equilibrium with elemental Co, elemental Mo and solid MoRh₂ from Alexandria. That heat depends on how stable solid MoRh₂ really is, for which only a predicted structure was used. With little or no cost even then, it may dissolve far beyond the dilute limit, or form a compound that isn't listed. The host lies 35 meV per atom above its competing phases of other formulas, and is taken as level with them for the chemical potentials, which is a convention: setting them by the host and some of those phases could move a heat by many times that much.", "With the Rh on Co, relaxing moves the nearest atoms: 3 Co by 0.08 Å outwards; 9 Mo by 0.01 Å outwards on average. The Rh ends 0.05 Å off the site, and as nearest neighbours has 3 Co at 2.54 Å and 9 Mo at 2.76 to 2.80 Å. By the cell's stress and the host's bulk modulus, each atom of Rh would swell the crystal by 2.7 Å³, or 22% of a mean atom's volume. The Rh has a moment of 0.10 μB, along the host's. It changes the crystal's net moment by −1.20 μB.", "On Mo the Rh would change the volume by −0.8 Å³, has next to no moment, and has 2 N at 2.08 Å. On N it would change the volume by +13.5 Å³, ends 1.35 Å off the site, has next to no moment, and has 4 Mo at 2.33 to 2.56 Å and 2 Co at 2.40 to 2.52 Å.", "No site between the atoms was calculated. Each cell was relaxed again after the Rh had been pushed 0.3 Å off its place, so that no symmetry could hold it. That lowered the cell's energy by 1.61 eV for the lone Rh on N, and the results above are for that form. A lower form may still have been missed. Zero-point motion and the entropy of vibrations are left out."]}, "run_times": {"this_property": ["Choice of a supercell: 1 s on 16 vCPUs (Intel Xeon).", "r²SCAN single point, 15 runs (spin-polarised): from 33 s (48 atoms, 3×3×3 k-mesh) to 5.6 min (48 atoms, 6×6×6 k-mesh) on 16 vCPUs, summing to 25 min.", "r²SCAN relaxation in a fixed cell, 10 runs (48 atoms, 3×3×3 k-mesh, spin-polarised): from 48 s (4 steps) to 3.4 min (8 steps) on 16 vCPUs, summing to 19 min.", "Together these used 12 vCPU-hours.", "Its runs, timed or not, include those on the perfect crystal, but not any shared ones behind its elements' energies and its competing phases."]}}